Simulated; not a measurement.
{"formula": "Ti2NiB2", "space_group": "Cmmm", "property": "orbital make-up of the electronic states", "method": {"name": "r²SCAN, with Löwdin's projections of the states", "program": "our DFT code", "known_error": "In our tests on 61 crystals, our DFT code and VASP agreed within 0.05 eV on a centre and 1 point on a share nine times in ten, but another choice of orbitals often changes a share by 10 to 60% of itself, and typically moves a centre by 0.1 eV, or by 0.3 for an early metal's d and 0.7 for a metal's p."}, "notes": ["Our DFT code projects the states on free atoms' orbitals, made orthogonal by Löwdin's method, and our own script averages over energy, so counts and shares are approximate.", "A shell's centre is the mean energy of the middle 80% of its filled states, over all its element's atoms, and its marks are the means around their 10% and 90% points. Its count includes its share of the bonds, so a formally empty shell has one too.", "Energies are from the Fermi level, and states are counted down to −12 eV, or −17 for Ti 3d and B 2p. A shell may have gaps between its marks, so its centre is a mean and needn't be a level. Weight in a distant band can pull a mark far out, and the centre too.", "Densities of states are of both spins, and are converged to about 5%, except beside narrow peaks and in dips. Those at the Fermi level are averaged over about 0.1 eV, so beside a steep edge they take in its tail.", "The rest of the states lies in shells that aren't named, such as most elements' outer s, or in no orbital, as between the atoms. Most metals' empty p shells aren't projected on, so their neighbours' counts and shares take in part of that weight."], "caution": "The crystal's structure or ground state is in some doubt; see the notes after the results.", "values": {"filled_shells": {"Ti 3d": {"electrons_per_atom": 2.9, "centre_eV": -2.33, "lower_mark_eV": -5.9, "upper_mark_eV": -0.3}, "Ni 3d": {"electrons_per_atom": 8.7, "centre_eV": -2.37, "lower_mark_eV": -3.5, "upper_mark_eV": -1.0}, "B 2p": {"electrons_per_atom": 2.7, "centre_eV": -4.04, "lower_mark_eV": -8.2, "upper_mark_eV": -1.5}}, "states_at_the_fermi_level_per_eV_per_atom": 0.55, "mean_states_per_eV_per_atom_in_ranges_from_the_fermi_level": {"−1.5 to 0 eV": 0.53, "−0.3 to 0 eV": 0.62, "0 to 0.3 eV": 0.53, "0 to 1.5 eV": 0.53}, "shares_at_the_fermi_level_percent": {"Ti 3d": 57, "Ni 3d": 27, "B 2p": 7, "the rest": 8}, "states_at_the_fermi_level_per_eV_per_atom_of_its_element": {"Ti 3d": 0.79, "Ni 3d": 0.74, "B 2p": 0.096}}, "structure": {"cell": {"a": 2.998, "b": 10.703, "c": 3.261}, "sites": [["Ti", "4i", 0, 0.1368, 0], ["Ni", "2c", 0.5, 0, 0.5], ["B", "4j", 0, 0.2941, 0.5]], "relaxed_in": "r²SCAN", "starting_structure": "a calculated one, made by putting other elements into a structure from the Materials Project or the Crystallography Open Database and relaxing it with the learned potential PET-OMat"}, "ground_state": {"method": "r²SCAN", "program": "our DFT code", "energy_above_hull_meV_per_atom": 24, "magnetic_order": "antiferromagnetic", "kind_of_order_is_decided_in_this_method": false}, "notes_on_the_results": {"notes": ["Within 1.5 eV of the Fermi level the density of states, per eV and atom and averaged over about 0.1 eV, is highest (0.69) at +0.70 eV. Within 1.5 eV of the Fermi level it is lowest (0.39) at −1.10 eV.", "The remaining notes are on the crystal's structure and ground state.", "The magnetic order is undecided, since the lowest states are too close to rank with confidence. Only some starts reach its moments, and DFT often gives such a metal moments that the real one lacks, so this one's may not be real."]}, "run_times": {"this_property": ["Our DFT code, r²SCAN single point with density of states (10 atoms, 448 k-points, 2,700-point k-mesh for the density of states, spin-polarised): 34 s on 16 vCPUs (AMD EPYC)."]}}